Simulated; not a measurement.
{"formula": "Ca2FeO4", "space_group": "I4_1/acd", "property": "electric field gradients and quadrupole couplings", "method": {"name": "r²SCAN+U (U = 2.5 eV on Fe)", "program": "dft", "known_error": "In our tests on 74 crystals, none a known magnet or with a U, 83 quadrupole couplings lay typically 10% from the measured ones, but small ones can be far off, and in four salts with nearly degenerate d orbitals Fe's Mössbauer splittings were mostly 1.6 to 3 times too large."}, "notes": ["The gradients are for atoms at rest. Vzz is the tensor's principal value of largest size. A coupling is the size of eQVzz/h, for the isotope's tabulated quadrupole moment Q (Stone, IAEA, INDC(NDS)-0833, 2021). A site's number counts its element's sites in the structure's order.", "The gradients are those of the magnetic state, whose order, uneven filling of the orbitals or slight distortion can give a site a gradient or an asymmetry that the structure's symmetry forbids. Where it makes a site's atoms differ, the largest is given. An NQR line leaves out the hyperfine field of that order, which would split it.", "The remaining notes are on the crystal's structure and ground state.", "r²SCAN+U can choose the wrong magnetic order, or give one to a crystal that really has none."], "caution": "Some of these results are doubtful; see the notes after them.", "values": {"sites": {"Ca": {"Vzz_1e21_V_per_m2": -3.13, "asymmetry": 0.82, "isotope": "43Ca", "quadrupole_coupling_size_MHz": 3.09, "highest_NQR_line_MHz": 0.614}, "Fe": {"Vzz_1e21_V_per_m2": -0.1, "asymmetry": 0.0}, "O1": {"Vzz_1e21_V_per_m2": 6.02, "asymmetry": 0.01, "Vzz_axis": "along c (towards a neighbouring Fe)", "isotope": "17O", "quadrupole_coupling_size_MHz": 3.73, "highest_NQR_line_MHz": 1.12}, "O2": {"Vzz_1e21_V_per_m2": 10.8, "asymmetry": 0.1, "Vzz_axis": "at right angles to c (towards a neighbouring Fe)", "isotope": "17O", "quadrupole_coupling_size_MHz": 6.69, "highest_NQR_line_MHz": 2.0}}}, "structure": {"origin_choice": 2, "cell": {"a": 5.283, "c": 23.832}, "sites": [["Ca", "16d", 0, 0.25, 0.0521], ["Fe", "8a", 0, 0.25, 0.375], ["O", "16d", 0, 0.25, 0.2933], ["O", "16f", 0.2203, 0.4703, 0.125]], "relaxed_in": "r²SCAN+U (U = 2.5 eV on Fe)", "starting_structure": "a calculated one from the Alexandria database"}, "ground_state": {"method": "r²SCAN+U", "program": "dft", "energy_above_hull_meV_per_atom": 5, "magnetic_order": "ferromagnetic", "kind_of_order_is_decided_in_this_method": false}, "notes_on_the_results": {"notes": ["By Löwdin's projections, O1's p orbital along the axis of Vzz holds 1.57 electrons, and the two across it 1.74 each on average; O2's p orbital along the axis of Vzz holds 1.52 electrons, and the two across it 1.76 each on average. These counts move charge from anions to cations, so they compare only between sites with like neighbours, and to about 0.03 electron. In our tests such counts followed large changes of a gradient, but not always those of about 10%.", "At Ca and Fe, a coarser mesh of k-points may change the gradient by up to a quarter, or by 0.04 × 10²¹ V/m² where it is small.", "Where the asymmetry is near 1, Vzz's sign and axis say little.", "The remaining notes are on the crystal's structure and ground state.", "The magnetic order is undecided, since the lowest states are too close to rank with confidence.", "The gap depends on the order: in r²SCAN+U and on the same k-points, another state, with opposed spins and no net moment, has a gap of 0.31 eV.", "The Fe ions lie on a symmetry axis and, by a rough count from the net moment, may have their d level partly filled, and no run started from a Jahn–Teller distortion that alternates from ion to ion. So r²SCAN+U could have missed a gap that needs such a distortion, or an order of the orbitals or charges.", "The electrons with a U may settle in several states, and this is the lowest that a search found in this cell.", "The crystal comes out as a metal with its U, which suits insulators: a U favours moments, and an order of charges or orbitals that would open a gap can be missed."]}, "run_times": {"this_property": ["r²SCAN+U single point with electric field gradients, 2 runs (28 atoms, spin-polarised): 35 s (243 k-points) and 48 s (392 k-points) on 16 vCPUs (AMD EPYC).", "r²SCAN+U single point (28 atoms, 576 k-points, spin-polarised): 87 s on 16 vCPUs (AMD EPYC).", "Together these used 45 vCPU-minutes."]}}